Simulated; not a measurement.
{"formula": "MgIrIn4", "space_group": "I4/mcm", "property": "Mössbauer parameters", "of": {"nucleus": "193Ir"}, "method": {"name": "r²SCAN", "program": "dft", "known_error": "These runs use's own PAW data, which differ from the ground state's."}, "notes": ["Spin–orbit coupling is left out, which can move the gradients at and beside Ir and In. In our tests it moved some heavy elements' by next to nothing, and Bi's in Bi₂Se₃ by over half."], "caution": "The crystal's structure or ground state is in some doubt; see the notes after the results.", "values": {"sites": {"Ir": {"isomer_shift_mm_per_s": -0.63, "quadrupole_splitting_mm_per_s": 1.33, "Vzz_1e21_V_per_m2": 8.63, "asymmetry": 0, "Vzz_axis": "along c (towards a neighbouring Mg)"}}}, "structure": {"cell": {"a": 6.954, "c": 10.753}, "sites": [["Mg", "4c", 0, 0, 0], ["Ir", "4a", 0, 0, 0.25], ["In", "16l", 0.1564, 0.6564, 0.1432]], "relaxed_in": "r²SCAN", "starting_structure": "a calculated one from the Open Quantum Materials Database"}, "ground_state": {"method": "r²SCAN", "program": "dft", "energy_above_hull_meV_per_atom": 0, "magnetic_order": "none"}, "notes_on_the_results": {"notes": ["The parameters are for atoms at rest. Velocities are for the γ ray of 73 keV. The splitting has the sign of eQVzz, for the ground level's tabulated quadrupole moment Q of +751 mb (Stone, IAEA, INDC(NDS)-0833, 2021).", "At Ir, a coarser mesh of k-points changes the quadrupole splitting by 0.07 mm/s.", "By Löwdin's projections in the DFT code, Ir's d orbitals hold 8.30 electrons, and dxy + dx²−y² − (dxz + dyz)/2 − dz² is −0.10, with z along the axis of Vzz. These counts move charge from anions to cations, so they compare only between sites with like neighbours, and to about 0.03 electron. A positive imbalance makes Vzz more positive, but uneven p orbitals, which aren't counted, often outweigh it.", "The isomer shift is against Ir metal, from the density at the nucleus by a straight line that is fitted to the measured shifts of 7 sites. So few sites make the known error itself unsure, and five of them are complex ions, which we calculated in salts of our own choice.", "The remaining notes are on the crystal's structure and ground state.", "Learned potentials relaxed some other structures of this formula and put them higher, and DFT didn't calculate them, so one may still be lower."]}, "run_times": {"this_property": ["r²SCAN single point with electric field gradients (12 atoms, 9×9×9 k-mesh): 50 s on 4 vCPUs (Intel Xeon).", "r²SCAN single point with electric field gradients on a coarser k-mesh as a check (12 atoms, 7×7×7 k-mesh): 95 s on 4 vCPUs (Intel Xeon).", "r²SCAN single point (12 atoms, 7×7×7 k-mesh): 32 s on 4 vCPUs (AMD EPYC).", "Together these used 12 vCPU-minutes."]}}